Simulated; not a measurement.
{"formula": "TlGe3TaO9", "space_group": "P-6c2", "property": "electric field gradients and quadrupole couplings", "method": {"name": "r²SCAN", "program": "dft", "known_error": "In our tests on 74 crystals, 83 quadrupole couplings of various elements lay typically 10% from the measured ones, and within 25% four times in five, though small ones can be far off."}, "notes": ["The gradients are for atoms at rest. Vzz is the tensor's principal value of largest size. A coupling is the size of eQVzz/h, for the isotope's tabulated quadrupole moment Q (Stone, IAEA, INDC(NDS)-0833, 2021). A site's number counts its element's sites in the structure's order.", "Spin–orbit coupling is left out, which can move the gradients at and beside Tl and Ta. In our tests it moved some heavy elements' by next to nothing, and Bi's in Bi₂Se₃ by over half.", "We haven't compared a gradient at Tl with measurement, so the known error doesn't cover it.", "The remaining notes are on the crystal's structure and ground state.", "In a wide-gap oxide of Ti, V, Nb, Ta, Mo or W, the gap in r²SCAN is typically 0 to 15% below the measured edge of absorption, by our tests."], "structure": {"cell": {"a": 7.047, "c": 10.196}, "sites": [["Tl", "2a", 0, 0, 0], ["Ge", "6k", 0.4511, 0.0445, 0.25], ["Ta", "2c", "1/3", "2/3", 0], ["O", "6k", 0.4032, 0.2666, 0.25], ["O", "12l", 0.1063, 0.4333, 0.1102]], "relaxed_in": "r²SCAN", "starting_structure": "a measured one from the Crystallography Open Database"}, "values": {"sites": {"Tl": {"Vzz_1e21_V_per_m2": 6.92, "asymmetry": 0.0}, "Ge": {"Vzz_1e21_V_per_m2": 4.86, "asymmetry": 0.35, "isotope": "73Ge", "quadrupole_coupling_size_MHz": 23.0, "highest_NQR_line_MHz": 3.8}, "Ta": {"Vzz_1e21_V_per_m2": -5.41, "asymmetry": 0.0, "isotope": "181Ta", "quadrupole_coupling_size_MHz": 415, "highest_NQR_line_MHz": 88.9}, "O1": {"Vzz_1e21_V_per_m2": 11.7, "asymmetry": 0.59, "Vzz_axis": "at right angles to c", "isotope": "17O", "quadrupole_coupling_size_MHz": 7.24, "highest_NQR_line_MHz": 2.05}, "O2": {"Vzz_1e21_V_per_m2": 9.29, "asymmetry": 0.22, "Vzz_axis": "towards a neighbouring Ge", "isotope": "17O", "quadrupole_coupling_size_MHz": 5.75, "highest_NQR_line_MHz": 1.71}}}, "ground_state": {"method": "r²SCAN", "program": "dft", "energy_above_hull_meV_per_atom": 15, "magnetic_order": "none"}, "notes_on_the_results": {"notes": ["By Löwdin's projections, O1's p orbital along the axis of Vzz holds 1.49 electrons, and the two across it 1.79 each on average; O2's p orbital along the axis of Vzz holds 1.54 electrons, and the two across it 1.75 each on average. These counts move charge from anions to cations, so they compare only between sites with like neighbours, and to about 0.03 electron. In our tests such counts followed large changes of a gradient, but not always those of about 10%."]}, "run_times": {"this_property": ["r²SCAN single point with electric field gradients (28 atoms, 108 k-points): 32 s on 4 vCPUs (AMD EPYC).", "r²SCAN single point (28 atoms, 108 k-points): 33 s on 4 vCPUs (AMD EPYC).", "Together these used 4.3 vCPU-minutes."]}}